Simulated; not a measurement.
{"formula": "K4(H3PO4)(HSO4)2(SO4)", "space_group": "P1", "property": "electric field gradients and quadrupole couplings", "method": {"name": "r²SCAN", "program": "dft", "known_error": "In our tests on 74 crystals, 83 quadrupole couplings of various elements lay typically 10% from the measured ones, and within 25% four times in five, though small ones can be far off."}, "notes": ["The gradients are for atoms at rest. Vzz is the tensor's principal value of largest size. A coupling is the size of eQVzz/h, for the isotope's tabulated quadrupole moment Q (Stone, IAEA, INDC(NDS)-0833, 2021). A site's number counts its element's sites in the structure's order.", "Our tests had no ²H. Where water or a CH₃, NH₃ or NH₄ group turns, a measured coupling is an average, and can be far smaller.", "The remaining notes are on the crystal's structure and ground state.", "The gap in r²SCAN is typically 20 to 30% too narrow, by our tests."], "caution": "Some of these results are doubtful; see the notes after them.", "structure": {"cell": {"a": 7.181, "b": 7.519, "c": 7.595, "alpha": 70.97, "beta": 88.08, "gamma": 86.21}, "sites": [["K", "1a", 0, 0, 0], ["K", "1a", 0.0646, 0.4779, 0.4498], ["K", "1a", 0.3642, 0.5411, 0.8853], ["K", "1a", 0.6977, 0.9163, 0.5622], ["H", "1a", 0.2779, 0.156, 0.2572], ["H", "1a", 0.4003, 0.716, 0.1423], ["H", "1a", 0.5431, 0.2034, 0.7495], ["H", "1a", 0.6539, 0.7961, 0.2648], ["H", "1a", 0.7729, 0.3199, 0.198], ["P", "1a", 0.4907, 0.0093, 0.0323], ["S", "1a", 0.1596, 0.9533, 0.5003], ["S", "1a", 0.5641, 0.4569, 0.4256], ["S", "1a", 0.897, 0.5168, 0.9532], ["O", "1a", 0.0128, 0.587, 0.0682], ["O", "1a", 0.0021, 0.4734, 0.8035], ["O", "1a", 0.0523, -0.0111, 0.6528], ["O", "1a", 0.0474, 0.8799, 0.3847], ["O", "1a", 0.2131, 0.1572, 0.3771], ["O", "1a", 0.3332, 0.8402, 0.5579], ["O", "1a", 0.3659, 0.1635, 0.063], ["O", "1a", 0.376, 0.839, 0.0347], ["O", "1a", 0.422, 0.5221, 0.2771], ["O", "1a", 0.4675, 0.3894, 0.6086], ["O", "1a", 0.594, 0.0786, 0.8397], ["O", "1a", 0.6501, 0.9333, 0.1764], ["O", "1a", 0.6803, 0.6161, 0.4177], ["O", "1a", 0.6872, 0.3016, 0.3997], ["O", "1a", 0.7271, 0.6358, 0.893], ["O", "1a", 0.8342, 0.3157, 0.0782]], "relaxed_in": "r²SCAN", "starting_structure": "a calculated one from the Materials Project"}, "values": {"sites": {"K1": {"Vzz_1e21_V_per_m2": -1.89, "asymmetry": 0.53, "Vzz_axis": "at 22° to its shortest bond (to O)", "isotope": "39K", "quadrupole_coupling_size_MHz": 2.75, "highest_NQR_line_MHz": 1.44}, "K2": {"Vzz_1e21_V_per_m2": -1.88, "asymmetry": 0.61, "Vzz_axis": "at 31° to its shortest bond (to O)", "isotope": "39K", "quadrupole_coupling_size_MHz": 2.74, "highest_NQR_line_MHz": 1.45}, "K3": {"Vzz_1e21_V_per_m2": -0.73, "asymmetry": 0.54, "Vzz_axis": "at 33° to its shortest bond (to O)", "isotope": "39K", "quadrupole_coupling_size_MHz": 1.06, "highest_NQR_line_MHz": 0.557}, "K4": {"Vzz_1e21_V_per_m2": -0.76, "asymmetry": 0.74, "Vzz_axis": "at 70° to its shortest bond (to O)", "isotope": "39K", "quadrupole_coupling_size_MHz": 1.11, "highest_NQR_line_MHz": 0.603}, "H1": {"Vzz_1e21_V_per_m2": 2.39, "asymmetry": 0.18, "isotope": "2H", "quadrupole_coupling_size_MHz": 0.165, "highest_NQR_line_MHz": 0.132}, "H2": {"Vzz_1e21_V_per_m2": 2.06, "asymmetry": 0.2, "isotope": "2H", "quadrupole_coupling_size_MHz": 0.143, "highest_NQR_line_MHz": 0.114}, "H3": {"Vzz_1e21_V_per_m2": 2.22, "asymmetry": 0.16, "isotope": "2H", "quadrupole_coupling_size_MHz": 0.154, "highest_NQR_line_MHz": 0.121}, "H4": {"Vzz_1e21_V_per_m2": 1.93, "asymmetry": 0.18, "isotope": "2H", "quadrupole_coupling_size_MHz": 0.133, "highest_NQR_line_MHz": 0.106}, "H5": {"Vzz_1e21_V_per_m2": 2.54, "asymmetry": 0.18, "isotope": "2H", "quadrupole_coupling_size_MHz": 0.175, "highest_NQR_line_MHz": 0.139}, "P": {"Vzz_1e21_V_per_m2": -3.85, "asymmetry": 0.51}, "S1": {"Vzz_1e21_V_per_m2": 5.43, "asymmetry": 0.07, "isotope": "33S", "quadrupole_coupling_size_MHz": 9.11, "highest_NQR_line_MHz": 4.56}, "S2": {"Vzz_1e21_V_per_m2": 0.76, "asymmetry": 0.03, "isotope": "33S", "quadrupole_coupling_size_MHz": 1.27, "highest_NQR_line_MHz": 0.636}, "S3": {"Vzz_1e21_V_per_m2": 5.75, "asymmetry": 0.05, "isotope": "33S", "quadrupole_coupling_size_MHz": 9.65, "highest_NQR_line_MHz": 4.83}, "O1": {"Vzz_1e21_V_per_m2": 13.1, "asymmetry": 0.16, "isotope": "17O", "quadrupole_coupling_size_MHz": 8.08, "highest_NQR_line_MHz": 2.41}, "O2": {"Vzz_1e21_V_per_m2": 13.0, "asymmetry": 0.14, "isotope": "17O", "quadrupole_coupling_size_MHz": 8.07, "highest_NQR_line_MHz": 2.41}, "O3": {"Vzz_1e21_V_per_m2": 13.0, "asymmetry": 0.12, "isotope": "17O", "quadrupole_coupling_size_MHz": 8.05, "highest_NQR_line_MHz": 2.41}, "O4": {"Vzz_1e21_V_per_m2": 13.1, "asymmetry": 0.15, "isotope": "17O", "quadrupole_coupling_size_MHz": 8.1, "highest_NQR_line_MHz": 2.42}, "O5": {"Vzz_1e21_V_per_m2": 14.5, "asymmetry": 0.89, "isotope": "17O", "quadrupole_coupling_size_MHz": 8.96, "highest_NQR_line_MHz": 2.41}, "O6": {"Vzz_1e21_V_per_m2": 12.9, "asymmetry": 0.15, "isotope": "17O", "quadrupole_coupling_size_MHz": 7.96, "highest_NQR_line_MHz": 2.38}, "O7": {"Vzz_1e21_V_per_m2": 7.98, "asymmetry": 0.24, "isotope": "17O", "quadrupole_coupling_size_MHz": 4.94, "highest_NQR_line_MHz": 1.46}, "O8": {"Vzz_1e21_V_per_m2": 11.5, "asymmetry": 0.78, "isotope": "17O", "quadrupole_coupling_size_MHz": 7.12, "highest_NQR_line_MHz": 1.95}, "O9": {"Vzz_1e21_V_per_m2": 13.8, "asymmetry": 0.12, "isotope": "17O", "quadrupole_coupling_size_MHz": 8.55, "highest_NQR_line_MHz": 2.56}, "O10": {"Vzz_1e21_V_per_m2": 13.7, "asymmetry": 0.16, "isotope": "17O", "quadrupole_coupling_size_MHz": 8.48, "highest_NQR_line_MHz": 2.53}, "O11": {"Vzz_1e21_V_per_m2": 11.5, "asymmetry": 0.69, "isotope": "17O", "quadrupole_coupling_size_MHz": 7.14, "highest_NQR_line_MHz": 1.99}, "O12": {"Vzz_1e21_V_per_m2": 11.7, "asymmetry": 0.62, "isotope": "17O", "quadrupole_coupling_size_MHz": 7.24, "highest_NQR_line_MHz": 2.04}, "O13": {"Vzz_1e21_V_per_m2": 13.7, "asymmetry": 0.23, "isotope": "17O", "quadrupole_coupling_size_MHz": 8.45, "highest_NQR_line_MHz": 2.51}, "O14": {"Vzz_1e21_V_per_m2": 13.4, "asymmetry": 0.15, "isotope": "17O", "quadrupole_coupling_size_MHz": 8.31, "highest_NQR_line_MHz": 2.48}, "O15": {"Vzz_1e21_V_per_m2": 12.9, "asymmetry": 0.14, "isotope": "17O", "quadrupole_coupling_size_MHz": 7.99, "highest_NQR_line_MHz": 2.39}, "O16": {"Vzz_1e21_V_per_m2": 14.5, "asymmetry": 0.91, "isotope": "17O", "quadrupole_coupling_size_MHz": 8.95, "highest_NQR_line_MHz": 2.4}}}, "ground_state": {"method": "r²SCAN", "program": "dft", "energy_above_hull_meV_per_atom": 0, "magnetic_order": "none"}, "notes_on_the_results": {"notes": ["Where the asymmetry is near 1, Vzz's sign and axis say little."]}, "run_times": {"this_property": ["r²SCAN single point with electric field gradients (29 atoms, 120 k-points): 33 s on 16 vCPUs (Intel Xeon)."]}}